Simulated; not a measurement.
{"reaction": "Cu(Me-amd) + H2O → Cu(OH) + HMe-amd", "what": "Exchange of Me-amd in (N,N'-dimethylacetamidinato)copper with H2O, in the gas", "ligands": {"Me-amd": "N,N'-dimethylacetamidinato", "OH": "hydroxo"}, "about": "Each species is calculated as one uncharged molecule in vacuum, in its lowest form found, whatever its form in a real solid, liquid or vapour. Molecules are chosen to fill series, and some have never been made.", "series": ["Exchange of Me-amd in M(Me-amd) with H2O, in the gas", "Exchange of X in CuX with H2O, in the gas"], "method": {"program": "The DFT code, in Gaussian basis sets, with all electrons and scalar relativity (X2C).", "structures": "Shapes, conformers and spins were searched with the learned potential OrbMol-v2. The lowest few of each spin were then relaxed in PBE0-D3(BJ), which also gave the harmonic vibrations. That used x2c-TZVPPall on C and H, and the energies' basis on other atoms.", "energies": "Single points on those structures, each with a search for lower electronic states, in x2c-TZVPPall (quadruple zeta from K on) with added diffuse functions, and with no counterpoise correction. Open shells are unrestricted, and so is a singlet where that lowers it. Each species has the spin that is lowest in ωB97M-V, which is the main method. ωB97M(2) is a double hybrid. Its second-order term can fail badly for a partly filled d shell, above all in the first row.", "CCSD(T)": "On restricted Hartree–Fock orbitals, in x2c-TZVPPall, plus MP2's change on going to x2c-QZVPPall with added diffuse functions. Hf to Hg instead have cc-pwCVTZ-PP and cc-pwCVQZ-PP, with core potentials. The valence is correlated, with any shells just under it, and the rest is frozen. It isn't extrapolated to a complete basis.", "thermal_terms": "An ideal gas at 1 bar, of rigid rotors with PBE0-D3(BJ)'s unscaled harmonic vibrations. The entropy of modes under about 100 cm⁻¹ is damped by Grimme's formula. Only one conformer counts, so entropies and free energies of floppy molecules are rough. All the methods share these terms, and the spin–orbit shift.", "charges_and_bond_orders": "Intrinsic charges and spin populations come from the DFT code's own form of intrinsic atomic orbitals, and bond orders are Wiberg–Mayer indices in similar orbitals.", "spin_orbit_coupling": "Only degenerate radicals' first-order lowering is counted, from their PBE0 orbitals, or for a free atom from the DFT code's built-in PBE atom."}, "check_against_measurements": "This reaction counts as unchecked, as the check had too few cases like it. On 30 measured exchange enthalpies (nearly all the mean, per ligand, of replacing all of a centre's halides, methyls or hydrides with HF or water), ωB97M-V is off by a mean of 5 kJ/mol (11%), and passes the marks that were set beforehand.", "check_of_the_search": "Of 139 random reactions that were searched again, with 2.5 times the effort and other random starts, 0 of 263 species and 2 of 32 saddles came out over 4 kJ/mol lower. The largest fall in a barrier was 41 kJ/mol (13%). The reaction enthalpies moved by a mean of 0.1 kJ/mol (0.04%). That leaves out 1 whose repeat hadn't ended.", "doubts": ["Some of these results are doubtful; see the notes after them."], "products_less_reactants": {"enthalpy_at_298_K_kJ_per_mol": {"ωB97M-V": 39.4, "PBE0-D3(BJ)": 41.6, "r²SCAN-D4": 36.4, "ωB97M(2)": 46.1, "CCSD(T)": 60.2}, "agreement": "The 5 values agree on its sign. They span 24 kJ/mol, or 60% of ωB97M-V's.", "its_parts_kJ_per_mol": {"ωB97M-V electronic energy": 36.5, "spin–orbit shift": 0.0, "PBE0-D3(BJ) zero-point energy": 6.4, "heating to 298 K": -3.5}, "PBE0-D3(BJ)_entropy_at_298_K_J_per_mol_K": 19, "ωB97M-V_Gibbs_energy_at_1_bar_kJ_per_mol": {"298 K": 34, "500 K": 29, "700 K": 24}, "D3(BJ)_dispersion's_part_of_PBE0's_value_kJ_per_mol": 4.8}, "barrier": {"path": "One step, in the reactant's spin, in which one molecule of the co-reactant binds to the centre, and passes a hydrogen to the leaving ligand's donor atom. No other mechanism was searched, and one may be faster. Any complex of the two reactants isn't calculated here. Where a Lewis acid meets a base such as NH3 or H2O, the barrier from their complex can be higher by 100 kJ/mol or more.", "no_result": "In 48 tries the learned potential OrbMol-v2 found no saddle point that joins these reactants and products. That doesn't show that there is none."}, "species": [{"species": "Cu(Me-amd)", "name": "(N,N'-dimethylacetamidinato)copper", "formula": "C4H9CuN2", "spin": "singlet", "spins_tried": ["singlet", "triplet"], "starts_relaxed": {"by the learned potential": 30, "by DFT, until clearly higher": 2}, "in_PBE0-D3(BJ)": {"bonds_to_the_centre": [{"ligand": "Me-amd", "count": 1, "binds": "by 2 of its 2 possible donor atoms", "distances_Å": {"Cu–N": [1.998, 2.003]}, "sum_of_those_bonds'_orders": 0.68, "ligand's_intrinsic_charge_e": -0.61}], "angles_degrees": {"N–Cu–N": [68]}, "centre's_charge_e": {"intrinsic": 0.61, "Bader": 0.57}, "dipole_moment_D": 0.3, "highest_filled_level_eV": -5.13, "orbital_gap_eV": 3.56, "zero_point_energy_kJ_per_mol": 341.4, "entropy_at_298_K_J_per_mol_K": 397, "strongest_harmonic_infrared_bands_[cm⁻¹,km/mol]": [[1428, 173], [1577, 525], [2969, 148], [2978, 106], [3020, 61]], "atoms_Å": "Cu 0.000 0.000 0.000; C 0.724 -2.687 -1.802; N -0.009 -1.637 -1.154; C -1.326 -1.531 -1.230; C -2.192 -2.481 -2.001; N -1.847 -0.509 -0.567; C -3.260 -0.265 -0.552; H 0.616 -2.678 -2.895; H 1.785 -2.560 -1.588; H 0.446 -3.690 -1.450; H -2.912 -2.957 -1.332; H -1.613 -3.255 -2.499; H -2.768 -1.935 -2.752; H -3.673 -0.065 -1.551; H -3.837 -1.097 -0.122; H -3.464 0.613 0.059"}}, {"species": "H2O", "name": "water", "formula": "H2O", "smiles": "O", "spin": "singlet"}, {"species": "Cu(OH)", "name": "hydroxocopper", "formula": "HCuO", "spin": "singlet", "spins_tried": ["singlet", "triplet"], "starts_relaxed": {"by the learned potential": 14, "by DFT, until clearly higher": 6}, "in_PBE0-D3(BJ)": {"bonds_to_the_centre": [{"ligand": "OH", "count": 1, "distances_Å": {"Cu–O": 1.763}, "bond_order": 0.73, "relaxed_force_constant_N_per_m": 310, "ligand's_intrinsic_charge_e": -0.61}], "centre's_charge_e": {"intrinsic": 0.61, "Bader": 0.56}, "dipole_moment_D": 3.79, "highest_filled_level_eV": -6.85, "orbital_gap_eV": 4.24, "zero_point_energy_kJ_per_mol": 31.8, "entropy_at_298_K_J_per_mol_K": 245, "strongest_harmonic_infrared_bands_[cm⁻¹,km/mol]": [[634, 40], [802, 72], [3876, 42]], "atoms_Å": "Cu 0.000 0.000 0.000; O -0.950 0.888 -1.190; H -0.386 1.514 -1.651"}}, {"species": "HMe-amd", "name": "N,N'-dimethylacetamidine", "formula": "C4H10N2", "smiles": "CN=C(C)NC", "spin": "singlet"}], "notes_on_the_results": {"doubts": ["CCSD(T) is unsure for Cu(OH), whose T1 diagnostic is 0.041."]}, "run_times": ["search over shapes, conformers and spins, with the learned potential OrbMol-v2, 4 runs (3 to 16 atoms): 13 to 67 s each on 4 vCPUs (AMD EPYC).", "PBE0-D3(BJ) relaxations and vibrations, in the DFT code (16 atoms): 231 s on 8 vCPUs (AMD EPYC).", "single points in four functionals, with PBE0's charges and bond orders, in the DFT code (16 atoms): 340 s on 8 vCPUs (AMD EPYC).", "PBE0-D3(BJ) relaxations and vibrations, in the DFT code, 3 runs (3 to 16 atoms): 7 to 84 s each on 4 vCPUs (AMD EPYC).", "single points in four functionals, with PBE0's charges and bond orders, in the DFT code, 3 runs (3 to 16 atoms): 13 to 89 s each on 4 vCPUs (AMD EPYC).", "CCSD(T) in a triple-zeta basis, and MP2 in a quadruple-zeta one, in the DFT code, 2 runs (16 atoms): 42 to 331 s each on 16 vCPUs (AMD EPYC).", "CCSD(T) in a triple-zeta basis, and MP2 in a quadruple-zeta one, in the DFT code, 2 runs (3 atoms): 3 to 12 s each on 4 vCPUs (AMD EPYC).", "search for the saddle point, with the learned potential OrbMol-v2 (19 atoms): 1,037 s on 4 vCPUs (AMD EPYC)."]}